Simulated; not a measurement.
{"formula": "Sc6ZnIn", "space_group": "P4/mmm", "property": "electric field gradients and quadrupole couplings", "method": {"name": "r²SCAN", "program": "dft", "known_error": "In our tests on 74 crystals, none a known magnet or with a U, 83 quadrupole couplings lay typically 10% from the measured ones, but small ones can be far off, and in four salts with nearly degenerate d orbitals Fe's Mössbauer splittings were mostly 1.6 to 3 times too large."}, "notes": ["The gradients are for atoms at rest. Vzz is the tensor's principal value of largest size. A coupling is the size of eQVzz/h, for the isotope's tabulated quadrupole moment Q (Stone, IAEA, INDC(NDS)-0833, 2021). A site's number counts its element's sites in the structure's order.", "Spin–orbit coupling is left out, which can move the gradients at and beside In. In our tests it moved some heavy elements' by next to nothing, and Bi's in Bi₂Se₃ by over half.", "The gradients are those of the magnetic state, whose order, uneven filling of the orbitals or slight distortion can give a site a gradient or an asymmetry that the structure's symmetry forbids. Where it makes a site's atoms differ, the largest is given. An NQR line leaves out the hyperfine field of that order, which would split it.", "The remaining notes are on the crystal's structure and ground state.", "r²SCAN can give a metal moments that are too large, or that the real one lacks, and can choose the wrong order."], "caution": "Some of these results are doubtful; see the notes after them.", "values": {"sites": {"Sc1": {"Vzz_1e21_V_per_m2": 0.28, "asymmetry": 0.0, "isotope": "45Sc", "quadrupole_coupling_size_MHz": 1.49, "highest_NQR_line_MHz": 0.318}, "Sc2": {"Vzz_1e21_V_per_m2": -0.96, "asymmetry": 0.0, "isotope": "45Sc", "quadrupole_coupling_size_MHz": 5.13, "highest_NQR_line_MHz": 1.1}, "Sc3": {"Vzz_1e21_V_per_m2": -0.41, "asymmetry": 0.7, "isotope": "45Sc", "quadrupole_coupling_size_MHz": 2.16, "highest_NQR_line_MHz": 0.44}, "Zn": {"Vzz_1e21_V_per_m2": -0.25, "asymmetry": 0.0, "isotope": "67Zn", "quadrupole_coupling_size_MHz": 0.733, "highest_NQR_line_MHz": 0.22}, "In": {"Vzz_1e21_V_per_m2": 0.75, "asymmetry": 0.0, "Vzz_axis": "along c", "isotope": "115In", "quadrupole_coupling_size_MHz": 14.0, "highest_NQR_line_MHz": 2.34}}}, "structure": {"cell": {"a": 4.471, "c": 8.875}, "sites": [["Sc", "1a", 0, 0, 0], ["Sc", "1b", 0, 0, 0.5], ["Sc", "4i", 0, 0.5, 0.2419], ["Zn", "1c", 0.5, 0.5, 0], ["In", "1d", 0.5, 0.5, 0.5]], "relaxed_in": "r²SCAN", "starting_structure": "a calculated one from the Alexandria database"}, "ground_state": {"method": "r²SCAN", "program": "dft", "energy_above_hull_meV_per_atom": 69, "magnetic_order": "ferromagnetic", "kind_of_order_is_decided_in_this_method": false}, "notes_on_the_results": {"notes": ["By Löwdin's projections, In's p orbital along the axis of Vzz holds 1.05 electrons, and the two across it 1.03 each on average. These counts move charge from anions to cations, so they compare only between sites with like neighbours, and to about 0.03 electron. In our tests an imbalance of under 0.2 electron followed the gradient poorly.", "At Sc1, Sc2, Sc3 and Zn, a coarser mesh of k-points may change the gradient by up to a quarter, or by 0.04 × 10²¹ V/m² where it is small.", "The remaining notes are on the crystal's structure and ground state.", "The magnetic order is undecided, since the lowest states are too close to rank with confidence."]}, "run_times": {"this_property": ["r²SCAN single point with electric field gradients, 2 runs (8 atoms, spin-polarised): 39 s (980 k-points) and 55 s (2,250 k-points) on 16 vCPUs (AMD EPYC).", "r²SCAN single point (8 atoms, 486 k-points, spin-polarised): 62 s on 4 vCPUs (AMD EPYC).", "Together these used 29 vCPU-minutes."]}}